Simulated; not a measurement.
{"formula": "La3Ni4Sn2", "space_group": "C2/m", "property": "relaxed structure and formation energy", "method": {"name": "r²SCAN", "program": "dft", "known_error": "On alloys and other crystals with few anions or none in our tests, it missed measured formation enthalpies by 0.05 eV per atom and volumes by 1.5% on average. Its competing phases and elements may have used any of our builds. Put on one zero, their energies agreed within 0.13 meV per atom in nine of ten, but about one magnetic run in fifty ended in another state."}, "notes": ["A learned potential took the relaxation's first steps, and DFT finished it. No distortion of lower symmetry was looked for, except any that an order of spins or orbitals brings, so the crystal may be unstable against one.", "The values with spin–orbit coupling rest on a further run, with no atom moved. All the others leave it out.", "The hull is built from a list of measured and predicted phases of these elements, in the same method. Most of those were relaxed by a learned potential and then loosely by DFT, which in a few left the potential's cell as it was.", "In our tests the cohesive energies of 22 transition metals missed by 0.4 eV per atom on average, and a compound carries its elements' errors in proportion.", "The states at the Fermi level are averaged over about 0.1 eV.", "A label such as La1 counts that element's sites, in the structure's order.", "The formation energy is relative to double hcp La, ferromagnetic fcc Ni and grey Sn.", "Our list of phases has no other structure of this formula, so none was compared.", "r²SCAN puts grey tin, the reference for Sn, about 0.1 eV per atom too far below white tin, the metal (against the real difference in Mehl et al., arXiv:2010.07168). So a metal's formation energy can be about 0.1 eV too high for each Sn atom, as our fit to measured intermetallics also finds, with a wide scatter. That changes its energy above the hull only where elemental Sn is a competing phase."], "structure": {"cell": {"a": 10.378, "b": 4.415, "c": 8.496, "beta": 96.4}, "sites": [["La", "2a", 0, 0, 0], ["La", "4i", 0.3696, 0, 0.6202], ["Ni", "4i", 0.0753, 0, 0.6242], ["Ni", "4i", 0.2486, 0, 0.9185], ["Sn", "4i", 0.3307, 0, 0.2158]], "relaxed_in": "r²SCAN", "before_relaxation": {"source": "a calculated one from the Alexandria database", "space_group": "C2/m", "cell": {"a": 10.414, "b": 4.428, "c": 8.533, "beta": 96.25}, "sites": [["La", "2a", 0, 0, 0], ["La", "4i", 0.3709, 0, 0.6204], ["Ni", "4i", 0.076, 0, 0.6244], ["Ni", "4i", 0.2559, 0, 0.9168], ["Sn", "4i", 0.3299, 0, 0.2168]]}}, "values": {"formation_energy_eV_per_atom": -0.499, "energy_above_hull_meV_per_atom": 60, "cohesive_energy_eV_per_atom": 4.6, "band_gap_eV": 0.0, "states_at_fermi_level_per_eV_per_atom": 0.58, "unenhanced_sommerfeld_coefficient_mJ_per_K2_per_mol_of_atoms": 1.37, "density_g_per_cm3": 7.63, "volume_Å3_per_atom": 21.49, "magnetic_order": "none", "formation_energy_with_spin_orbit_eV_per_atom": -0.501, "band_gap_with_spin_orbit_eV": 0.0, "states_at_fermi_level_with_spin_orbit_per_eV_per_atom": 0.58, "dimensions_of_bonding": 3, "is_polar": false, "nearest_neighbours_Å": {"Ni–Ni": 2.48, "Ni–Sn": 2.57, "La–Ni": 2.75}, "neighbours": {"La1": "8 Ni (2 at 2.75, 2 at 3.37 and 4 at 3.43 Å, the nearest two 180° apart), 6 Sn (4 at 3.47 and 2 at 3.71 Å) and 4 La at 4.02 Å", "La2": "6 Ni at 2.95 to 3.13 Å, 4 Sn (1 at 3.26, 1 at 3.41 and 2 at 3.43 Å) and 5 La (1 at 3.57, 2 at 3.75 and 2 at 4.02 Å)", "Ni1": "2 Ni at 2.48 and 2.91 Å, 2 Sn at 2.72 Å and 6 La at 3.06 to 3.37 Å", "Ni2": "3 Sn (1 at 2.57 and 2 at 2.58 Å), 3 Ni (2 at 2.60 and 1 at 2.91 Å) and 4 La (1 at 2.75, 1 at 2.95 and 2 at 3.43 Å)", "Sn": "5 Ni (1 at 2.57, 2 at 2.58 and 2 at 2.72 Å) and 6 La at 3.26 to 3.47 Å [1 more La at 3.71 Å]"}, "lowest_mixture_of_other_formulas": [{"formula": "LaNi5", "space_group": "P6/mmm", "share_of_atoms": 0.493, "formation_energy_eV_per_atom": -0.235, "structure_is_from": "the Materials Project"}, {"formula": "La4Sn3", "space_group": "I-43d", "share_of_atoms": 0.321, "formation_energy_eV_per_atom": -0.931, "structure_is_by_analogy": true}, {"formula": "La4Ni2Sn5", "space_group": "C2/m", "share_of_atoms": 0.186, "formation_energy_eV_per_atom": -0.776, "structure_is_by_analogy": true}], "energy_above_that_mixture_meV_per_atom": 60}, "notes_on_the_results": {"notes": ["The relaxed crystal is itself among the listed phases, one from Alexandria.", "No lower state came from starting with parallel or opposed spins. The first, coarse run had moments, which died in the relaxation."]}, "run_times": {"relaxation_and_ground_state": ["The learned potential PET-OMat, first guess at the structure, which DFT may not use (9 atoms): 9 s on 4 vCPUs (AMD EPYC).", "r²SCAN single point, 4 runs (9 atoms): from 14 s to 23 s (both of those: 200 k-points, light settings) on 4 vCPUs (AMD EPYC), summing to 79 s.", "r²SCAN single point, 9 runs: from 7 s (9 atoms, 200 k-points, spin-polarised, light settings) to 40 s (18 atoms, 120 k-points, spin-polarised, light settings) on 16 vCPUs (AMD EPYC), summing to 2.8 min.", "r²SCAN relaxation, 2 runs (9 atoms, 225 k-points, spin-polarised, 8 steps): 32 to 39 s each on 16 vCPUs (AMD EPYC).", "r²SCAN single point with band energies (9 atoms, 240 k-points, bands at 347 k-points): 21 s on 16 vCPUs (AMD EPYC).", "r²SCAN single point with density of states (9 atoms, 98 k-points, 784-point k-mesh for the density of states): 13 s on 16 vCPUs (AMD EPYC).", "r²SCAN+SOC single point with density of states (9 atoms, 98 k-points, 784-point k-mesh for the density of states): 45 s on 16 vCPUs (AMD EPYC).", "Together these used 91 vCPU-minutes."]}}